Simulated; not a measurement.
{"reaction": "[V(H₂O)₆]³⁺ + HPO₄²⁻ ⇌ [V(H₂PO₄)(OH)(H₂O)₄]⁺ + H₂O", "what": "Binding of HPO₄²⁻, to give V(III) with 1 × phosphate, at a net charge of +1", "ligand": {"name": "phosphate", "as_a_neutral_molecule": "H₃PO₄", "SMILES_without_its_movable_protons,_and_with_its_donors_numbered": "[O-:1]P([O-:2])([O-:3])=[O:4]"}, "about": "An equilibrium in water at 25 °C and infinite dilution, of the sort that decides what wet etches, cleans and polishes dissolve and keep in solution. A complex here has one central atom, and is given in its lowest form found, with whatever number of bound waters that has. Ions and ligands are crossed to fill series, so many of these species would really precipitate, polymerise or react further, or form too slowly to be seen, and none of that is considered.", "series": ["Binding of HPO₄²⁻, to give M(III) with 1 × phosphate, at a net charge of +1", "Binding of L, with a charge of −2, to give V(III) with 1 × L, at a net charge of +1", "Binding of HPO₄²⁻, to give V(III) with n × phosphate, at a net charge of +3 − 2n"], "method": {"solvent": "There are two models of the water, both inside a continuum. The fuller one gives each solute 12 explicit outer waters, beyond any that are bound to its centre. The other has no outer waters. The continuum has no hydrogen bonds, and hydrates small or highly charged ions too weakly, so without outer waters a reaction that neutralises charge is often too favourable by many powers of ten.", "structures": "The learned potential OrbMol-v2, with a cheap continuum and corrections from DFT, searched the number of bound waters, the donors, the protons' places, the shape and the conformation. The lowest forms were then relaxed in B3LYP-D4 by PySCF, in C-PCM water with SMD's radii, with def2-SVP on H to F, def2-TZVP on heavier atoms (less the main groups' f functions), and diffuse functions on N, chalcogens and halogens. They were ranked by their free energy in ωB97M-V, the main method, less 8 kJ/mol for each bound water, which is our estimate of its gain from outer waters. The lowest was given outer waters, as were any close second and any likely form with one or two more bound waters, which may last only among outer ones. The lowest of those was then taken, by that method and the potential's vibrations, or by DFT's own where those were in doubt. It's used in every method. The model with no outer waters uses the form from which that cluster was begun, which needn't be its own lowest. Except under its clusters, a species is described below as it is with no outer waters.", "outer_waters": "The learned potential searched about 250 arrangements of the outer waters on that form, and B3LYP-D4 relaxed the whole of the likeliest cluster in which the solute keeps its protons and ligands. Its vibrations are from one-sided differences of DFT's forces, less the potential's estimate of their anharmonic error. A solute X has the chemical potential of X(H₂O)₁₂, less that of (H₂O)₁₂ at a twelfth of the liquid's concentration. One minimum so stands for the liquid's many arrangements. Bound waters may come off as it relaxes, which leaves more than 12 outer ones, and those further ones are subtracted at water's own chemical potential. The solute's conformation isn't searched again among the waters, so it may keep an inner hydrogen bond that they would really open. A free ligand, or an ion with only water's ligands, usually has the mean of two or three independent searches. Any CCSD(T) value with outer waters is ωB97M-V's, plus what CCSD(T) changes in the reaction without them, in which each proton is for this counted as H₃O⁺ less H₂O. There is none if a species has another form among the waters.", "free_energies": "All methods share the terms for nuclear motion: a rigid rotor with B3LYP-D4's unscaled harmonic vibrations, from differences of its forces, with Grimme's free-rotor entropy for modes under about 100 cm⁻¹. Small imaginary wavenumbers, which waters' nearly free turns often give, count as real. The terms include the spin's multiplicity and the symmetry number, which for a complex and its clusters is that of its donors on the nearest ideal polyhedron, halved if it's chiral and its ligand isn't. A linear complex has the whole molecule's, if that is larger. Other forms, conformers and orbital degeneracy aren't counted. Solutes are at 1 mol/L, and water is the pure liquid.", "energies": "Final energies are single points by PySCF, in the def2-TZVPD basis with density fitting, in SMD's continuum of water at 25 °C, with SMD18's radii for Br and I and at least 2 Å for each metal. Elements past Kr have def2's scalar-relativistic core potentials, and there is no other relativity, no spin–orbit coupling and no counterpoise correction. The second continuum is C-PCM, with 1.2 times the van der Waals radii (1.32 Å for H, and at least 2.4 Å for metals) and no surface tensions. The values in a vacuum are on the same structures. There most ions with two or more negative charges don't bind their last electrons, which only the basis holds in. Open shells are unrestricted. Several fillings of the centre's open shell were tried where its levels lie close.", "water": "With outer waters, a water molecule's chemical potential is the step from (H₂O)₁₂ to (H₂O)₁₃, by the means of about 16 searches of each. Without them, it's that of one molecule in the continuum, at 55.34 mol/L.", "properties": "Charges, spins and Wiberg's bond orders are of ωB97M-V's orbitals in SMD, in intrinsic atomic orbitals that are built on the free atoms' Hartree–Fock orbitals. The frontier levels are that calculation's too, where the lowest empty one is often a diffuse state, and the dipole is about the centre of mass.", "tests": "Of 464 species that were searched again with twice the starts, 13 came out over 14 kJ/mol lower with outer waters, which is 2.5 powers of ten in a constant, and 13 as much higher. The largest fall was 25 kJ/mol. Of 925 searches of outer waters on ions that had several, 1 ended over 25 kJ/mol above their middle one, or the lower of two. Such a stray is left out, but wouldn't be noticed in a complex with a ligand, which nearly always has only one. In 189 reactions with no outer waters, ωB97M-V/def2-QZVPPD was 2.9 kJ/mol from the main method on average (4.2% of their free energies' mean size). In 189 reactions with no outer waters, ωB97M-V by Psi4 was 0.9 kJ/mol from the main method on average (1.3% of their free energies' mean size).", "runs": "The runs below include those on rival forms, whose warnings needn't apply to the forms that are used."}, "results": [{"model": "with 12 outer waters", "equation": "[V(H₂O)₆]³⁺ + HPO₄²⁻ ⇌ [V(H₂PO₄)(OH)(H₂O)₄]⁺ + H₂O", "known_error": "Against 553 binding constants that were measured, or follow from measured constants, ωB97M-V's values with 12 outer waters were 2.5 powers of ten off on average (50% of their mean size), with a mean error of +1.8. The other methods' average misses were: PBE0-D3(BJ) 3.3, r²SCAN-D4 2.9, CCSD(T) 2.5 (on 131). Between like-charged cases that differ only in the ion or the ligand, the 2741 changes were off by 67% of their measured mean size, and 92% of the 1754 of a power of ten or more had the right sign. Within one oxidation state, the 2708 changes were off by 67% of their measured mean size, and 92% of the 1736 of a power of ten or more had the right sign. The check of ωB97M-V, whose marks were 2 powers of ten, 50% and 85%, was missed. For the 270 with a ligand that we class, like this one, as binding by one donor, the mean error was +0.3, with a standard deviation of 1.9. For the 22 with this case's charges, the mean error was +1.6, with a standard deviation of 1.7. For the 30 with this ligand, the mean error was −0.5, with a standard deviation of 2.0. Too few have this ion to give an error for those.", "scatter": "Independent searches of one solute's outer waters scatter by about 6 kJ/mol, which here is a standard deviation of about 1.3 in the value.", "log₁₀ K of binding": {"ωB97M-V": 5.2, "PBE0-D3(BJ)": 6.3, "r²SCAN-D4": 6.3}, "agreement": "The 3 methods agree in sign, and span 1.1, or 21% of ωB97M-V's value. They share the structures and the model of the water, whose errors aren't in that spread."}, {"model": "with no outer waters", "equation": "[V(H₂O)₆]³⁺ + HPO₄²⁻ ⇌ [V(H₂PO₄)(OH)(H₂O)₄]⁺ + H₂O", "known_error": "Against 553 binding constants that were measured, or follow from measured constants, ωB97M-V's values with no outer waters were 9.3 powers of ten off on average (185% of their mean size), with a mean error of +9.3. The other methods' average misses were: PBE0-D3(BJ) 10.0, r²SCAN-D4 10.1, LC-ωPBE-D3(BJ) 10.4, CCSD(T) 9.1 (on 188). Between like-charged cases that differ only in the ion or the ligand, the 2741 changes were off by 121% of their measured mean size, and 93% of the 1754 of a power of ten or more had the right sign. Within one oxidation state, the 2708 changes were off by 120% of their measured mean size, and 93% of the 1736 of a power of ten or more had the right sign. The check of ωB97M-V, whose marks were 2 powers of ten, 50% and 85%, was missed. For the 270 with a ligand that we class, like this one, as binding by one donor, the mean error was +6.9, with a standard deviation of 5.1. For the 22 with this case's charges, the mean error was +14.4, with a standard deviation of 6.3. For the 30 with this ligand, the mean error was +6.5, with a standard deviation of 3.8. Too few have this ion to give an error for those.", "log₁₀ K of binding": {"ωB97M-V": 26.1, "PBE0-D3(BJ)": 27.4, "r²SCAN-D4": 28.8, "LC-ωPBE-D3(BJ)": 26.1}, "agreement": "The 4 methods agree in sign, and span 2.7, or 10% of ωB97M-V's value. They share the structures and the model of the water, whose errors aren't in that spread.", "in_another_continuum": {"ωB97M-V in C-PCM": 44.3}}], "free_energy's_parts_kJ_per_mol": {"ωB97M-V energy in a vacuum": -2754.4, "ωB97M-V SMD solvation": 2584.7, "B3LYP-D4 nuclear motion, with spin and symmetry": 20.4, "total with no outer waters": -149.2, "ωB97M-V change to the model with outer waters": 119.8, "total with 12 outer waters": -29.4}, "species": [{"species": "[V(H₂O)₆]³⁺", "spin": "triplet", "spins_tried": ["triplet"], "ωB97M-V_⟨S²⟩": 2.004, "coordination_number": 6, "shape": "octahedral", "bonds_to_the_centre": [{"donor": "H₂O", "B3LYP-D4_lengths_Å": [2.014, 2.016, 2.017, 2.018, 2.018, 2.019], "ωB97M-V_bond_orders": [0.4, 0.39, 0.39, 0.39, 0.39, 0.39]}], "ωB97M-V_charges_e": {"V": 1.59, "H₂O, on average": 0.24}, "ωB97M-V_spin_on_the_centre": 1.97, "most_positive_proton": {"on": "O", "ωB97M-V_charge_e": 0.457, "B3LYP-D4_bond_length_Å": 0.973}, "ωB97M-V_levels_eV": {"highest filled": -11.356, "lowest empty": -1.469}, "ωB97M-V_dipole_D": 0.09, "ωB97M-V_SMD_solvation_energy_kJ_per_mol": -1958.1, "B3LYP-D4_zero_point_energy_kJ_per_mol": 390.8, "B3LYP-D4_symmetric_stretch_of_the_bonds_to_the_centre_cm⁻¹": 462, "symmetry_number": 24, "searched": {"relaxations by the learned potential": 396, "constitutions ranked by DFT": 11, "forms that DFT began to relax": 12}, "other_forms": [{"form": "[V(H₂O)₇]³⁺", "spin": "triplet", "shape": "capped octahedral", "donors": {"H₂O": 7}, "free_energy_above_it_with_no_outer_waters_kJ_per_mol": {"ωB97M-V": 31.0, "PBE0-D3(BJ)": 37.1, "r²SCAN-D4": 25.1, "LC-ωPBE-D3(BJ)": 40.8}}], "its_clusters_with_outer_waters": [{"hydrogen_bonds_given_to_the_outer_waters": 12, "hydrogen_bonds_taken_from_them": 0, "ωB97M-V_charge_on_them_e": 1.01, "B3LYP-D4_bonds_to_the_centre_Å": {"H₂O": [1.997, 2.002, 2.017, 2.025, 2.027, 2.049]}, "ωB97M-V_chemical_potential_less_that_with_no_outer_waters_kJ_per_mol": -100.6}, {"hydrogen_bonds_given_to_the_outer_waters": 12, "hydrogen_bonds_taken_from_them": 0, "ωB97M-V_charge_on_them_e": 1.0, "B3LYP-D4_bonds_to_the_centre_Å": {"H₂O": [1.995, 2.015, 2.022, 2.028, 2.03, 2.049]}, "ωB97M-V_chemical_potential_less_that_with_no_outer_waters_kJ_per_mol": -93.8}, {"hydrogen_bonds_given_to_the_outer_waters": 12, "hydrogen_bonds_taken_from_them": 0, "ωB97M-V_charge_on_them_e": 1.02, "B3LYP-D4_bonds_to_the_centre_Å": {"H₂O": [1.991, 2.0, 2.016, 2.017, 2.039, 2.046]}, "ωB97M-V_chemical_potential_less_that_with_no_outer_waters_kJ_per_mol": -111.9}]}, {"species": "HPO₄²⁻", "spin": "singlet", "the_ligands'_movable_protons_are_on": {"phosphoryl O": 1}, "most_positive_proton": {"on": "O", "ωB97M-V_charge_e": 0.405, "B3LYP-D4_bond_length_Å": 0.97}, "ωB97M-V_most_negative_donor's_charge_e": -1.22, "ωB97M-V_levels_eV": {"highest filled": -8.876, "lowest empty": 1.12}, "ωB97M-V_dipole_D": 5.08, "ωB97M-V_SMD_solvation_energy_kJ_per_mol": -1017.7, "B3LYP-D4_zero_point_energy_kJ_per_mol": 65.9, "symmetry_number": 1, "searched": {"relaxations by the learned potential": 176, "constitutions ranked by DFT": 1, "forms that DFT began to relax": 3}, "its_clusters_with_outer_waters": [{"hydrogen_bonds_given_to_the_outer_waters": 1, "hydrogen_bonds_taken_from_them": 10, "ωB97M-V_charge_on_them_e": -0.66, "ωB97M-V_chemical_potential_less_that_with_no_outer_waters_kJ_per_mol": -61.8}, {"hydrogen_bonds_given_to_the_outer_waters": 1, "hydrogen_bonds_taken_from_them": 8, "ωB97M-V_charge_on_them_e": -0.56, "ωB97M-V_chemical_potential_less_that_with_no_outer_waters_kJ_per_mol": -60.8}, {"hydrogen_bonds_given_to_the_outer_waters": 1, "hydrogen_bonds_taken_from_them": 10, "ωB97M-V_charge_on_them_e": -0.68, "ωB97M-V_chemical_potential_less_that_with_no_outer_waters_kJ_per_mol": -68.3}]}, {"species": "[V(H₂PO₄)(OH)(H₂O)₄]⁺", "spin": "triplet", "spins_tried": ["triplet"], "ωB97M-V_⟨S²⟩": 2.009, "coordination_number": 6, "shape": "octahedral", "opposite_each_other": ["H₂O and H₂O", "H₂O and OH", "H₂O and phosphoryl O of H₂PO₄"], "bonds_to_the_centre": [{"donor": "phosphoryl O of H₂PO₄", "B3LYP-D4_lengths_Å": [1.972], "ωB97M-V_bond_orders": [0.47]}, {"donor": "OH", "B3LYP-D4_lengths_Å": [1.834], "ωB97M-V_bond_orders": [0.89]}, {"donor": "H₂O", "B3LYP-D4_lengths_Å": [2.103, 2.112, 2.113, 2.139], "ωB97M-V_bond_orders": [0.3, 0.3, 0.29, 0.27]}], "ωB97M-V_charges_e": {"V": 1.46, "H₂PO₄": -0.6, "H₂O, on average": 0.15, "OH": -0.45}, "ωB97M-V_spin_on_the_centre": 1.99, "the_ligands'_movable_protons_are_on": {"phosphoryl O": 2}, "most_positive_proton": {"on": "O", "ωB97M-V_charge_e": 0.445, "B3LYP-D4_bond_length_Å": 0.972}, "ωB97M-V_levels_eV": {"highest filled": -9.627, "lowest empty": 0.043}, "ωB97M-V_dipole_D": 9.3, "ωB97M-V_SMD_solvation_energy_kJ_per_mol": -360.3, "B3LYP-D4_zero_point_energy_kJ_per_mol": 400.3, "symmetry_number": 1, "searched": {"relaxations by the learned potential": 220, "constitutions ranked by DFT": 27, "forms that DFT began to relax": 9}, "B3LYP-D4_harmonic_wavenumbers_cm⁻¹": "34 55 67 89 115 133 137 156 159 168 180 193 221 228 239 257 283 322 325 328 348 364 376 380 395 426 435 457 468 483 537 563 596 626 641 658 739 756 818 861 899 971 997 1057 1192 1576 1577 1598 1601 3327 3620 3732 3736 3739 3739 3762 3781 3785 3810 3812", "B3LYP-D4_atoms_Å": "V 0.000 0.000 0.000; O -0.319 1.444 1.304; P 0.504 1.873 2.515; O -0.292 2.976 3.329; O 1.765 2.609 1.851; O 0.902 0.785 3.449; O 2.042 0.525 -0.128; O -0.349 0.841 -1.592; O -2.001 -0.603 0.234; O 0.554 -1.237 1.654; O 0.302 -1.838 -0.998; H -0.587 3.748 2.814; H 2.462 2.885 2.474; H 2.675 -0.164 0.134; H 2.280 1.318 0.394; H 0.320 1.472 -1.903; H -2.640 0.104 0.426; H -2.384 -1.118 -0.495; H -0.099 -1.905 1.919; H 0.739 -0.688 2.459; H 0.973 -2.441 -0.635; H 0.488 -1.766 -1.949", "its_clusters_with_outer_waters": [{"hydrogen_bonds_given_to_the_outer_waters": 10, "hydrogen_bonds_taken_from_them": 6, "ωB97M-V_charge_on_them_e": 0.44, "B3LYP-D4_bonds_to_the_centre_Å": {"phosphoryl O of H₂PO₄": [1.974], "OH": [1.891], "H₂O": [2.038, 2.097, 2.106, 2.117]}, "ωB97M-V_chemical_potential_less_that_with_no_outer_waters_kJ_per_mol": -55.0}], "the_first_cluster's_B3LYP-D4_atoms_Å": "V 0.000 0.000 0.000; O -0.173 1.526 1.239; P 0.653 2.445 2.130; O 0.170 3.927 1.934; O 2.138 2.344 1.542; O 0.633 2.126 3.595; O 2.087 -0.079 0.271; O 0.192 1.044 -1.564; O -2.101 0.037 -0.260; O -0.240 -1.212 1.694; O 0.026 -1.777 -0.998; H 0.017 4.213 0.960; H 2.893 2.730 2.120; H 2.571 -0.032 -0.597; H 2.362 0.720 0.776; H 0.950 1.666 -1.568; H -2.375 0.942 -0.524; H -2.376 -0.540 -1.014; H -0.092 -2.188 1.583; H 0.278 -0.958 2.507; H 0.872 -2.145 -1.392; H -0.726 -1.935 -1.618; O 1.119 -0.533 3.911; H 2.069 -0.673 3.780; H 0.997 0.449 3.884; O 4.012 3.323 3.005; H 4.776 2.728 3.061; H 3.592 3.306 3.906; O 2.491 3.247 5.242; H 2.735 2.595 5.915; H 1.765 2.823 4.719; O 3.285 -0.082 -2.146; H 2.816 0.506 -2.760; H 4.222 0.156 -2.225; O 2.902 -2.703 0.875; H 2.706 -1.740 0.863; H 3.732 -2.805 1.363; O 2.341 -2.710 -1.865; H 2.763 -1.860 -2.116; H 2.689 -2.882 -0.963; O -1.974 2.647 -1.401; H -2.433 2.802 -2.240; H -1.175 2.101 -1.627; O -0.823 0.238 -3.919; H -0.372 0.552 -3.087; H -0.124 -0.175 -4.448; O -2.219 -1.555 -2.467; H -1.822 -0.959 -3.156; H -2.845 -2.143 -2.914; O -0.172 4.587 -0.530; H 0.642 4.184 -0.910; H -0.902 4.009 -0.856; O 2.095 3.116 -1.193; H 2.920 3.388 -1.622; H 2.328 2.895 -0.268; O 0.476 -3.816 1.547; H 1.398 -3.552 1.313; H 0.144 -4.288 0.769"}], "run_times": ["a search by a learned potential (OrbMol-v2, with a cheap continuum), with single points by B3LYP-D4 in C-PCM water in PySCF, 3 runs (3 to 22 atoms): 18 to 143 s each on 8 vCPUs (AMD EPYC).", "relaxation of the likeliest forms by B3LYP-D4 in C-PCM water, in PySCF, 2 runs (22 atoms): 965 to 1,194 s each on 8 vCPUs (AMD EPYC, Intel Xeon).", "a search by a learned potential (OrbMol-v2, with a cheap continuum), with single points and forces by B3LYP-D4 in C-PCM water in PySCF, 2 runs (22 atoms): 249 to 253 s each on 8 vCPUs (AMD EPYC).", "relaxation of the likeliest forms by B3LYP-D4 in C-PCM water, in PySCF, 2 runs (3 to 6 atoms): 17 to 89 s each on 4 vCPUs (AMD EPYC, Intel Xeon).", "vibrations by B3LYP-D4 in C-PCM water, in PySCF, 2 runs (3 to 6 atoms): 5 to 32 s each on 4 vCPUs (AMD EPYC).", "def2-TZVPD single points in PySCF, in four functionals in SMD water, and in ωB97M-V also in C-PCM and a vacuum, 10 runs (3 to 22 atoms): 11 to 1,211 s each on 4 vCPUs (AMD EPYC, Intel Xeon).", "vibrations by B3LYP-D4 in C-PCM water, in PySCF, 3 runs (19 to 22 atoms): 336 to 1,085 s each on 16 vCPUs (AMD EPYC, Intel Xeon).", "a search of outer waters by a learned potential (OrbMol-v2, with a cheap continuum), 7 runs (42 to 58 atoms): 477 to 1,315 s each on 32 vCPUs (AMD EPYC, Intel Xeon).", "relaxation with outer waters by B3LYP-D4 in C-PCM water, in PySCF, 6 runs (42 to 55 atoms): 444 to 1,602 s each on 16 vCPUs (AMD EPYC, Intel Xeon).", "vibrations with outer waters by B3LYP-D4 in C-PCM water, in PySCF, 16 runs (42 to 58 atoms): 1,220 to 2,720 s each on 32 vCPUs (AMD EPYC, Intel Xeon).", "def2-TZVPD single points in PySCF, in three functionals in SMD water, 6 runs (42 to 55 atoms): 458 to 1,705 s each on 16 vCPUs (AMD EPYC, Intel Xeon).", "a search by a learned potential (OrbMol-v2, with a cheap continuum), with single points and forces by B3LYP-D4 in C-PCM water in PySCF (25 atoms): 1,153 s on 16 vCPUs (Intel Xeon).", "relaxation of the likeliest forms by B3LYP-D4 in C-PCM water, in PySCF (22 atoms): 1,917 s on 16 vCPUs (Intel Xeon).", "relaxation with outer waters by B3LYP-D4 in C-PCM water, in PySCF (58 atoms): 3,074 s on 32 vCPUs (AMD EPYC).", "def2-TZVPD single points in PySCF, in three functionals in SMD water (58 atoms): 1,540 s on 32 vCPUs (AMD EPYC)."]}